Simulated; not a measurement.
{"formula": "CaCuAsO4", "space_group": "Imma", "property": "Seebeck coefficient against doping and temperature", "of": {"carriers": "holes"}, "method": {"name": "Boltzmann equation at a constant relaxation time, on r²SCAN's bands with spin–orbit coupling", "program": "The DFT code and BoltzTraP2 26.3.1", "known_error": "In our only tests with gaps over 1 eV in r²SCAN, on three oxides and TiCoSb, whose gaps reach 2.2 eV, it fell short of all 14 measured coefficients, typically by a third."}, "notes": ["BoltzTraP2 interpolated the bands from 167 k-points that symmetry leaves distinct, and misses further points near the edges by about 1 meV.", "Each mass is that of one parabolic band with as many holes and the same conductivity or Seebeck coefficient.", "The values without an axis are for grains of all orientations side by side.", "While one sign of carrier conducts, the coefficient depends on how the relaxation time changes with energy, and not on its length. The second set of values has scattering in proportion to the density of states, which in doped crystals missed measurements by more, nearly always falling short, and sometimes had the wrong sign.", "The highest power factor is sought among the dopings of 10¹⁷ to 10²¹ per cm³ that give the coefficient the carriers' own sign, and leave the Fermi level within 0.5 eV of the gap.", "Doping only moves the Fermi level in the static crystal's bands, which is crude at 10²¹ per cm³. Phonon drag and polarons are left out, and whether the crystal can be so doped or so heated isn't calculated.", "The remaining notes are on the crystal's structure and ground state.", "r²SCAN binds monovalent Cu in oxides too weakly against divalent Cu and the metal, by about 0.1 eV for each Cu atom in our test against measurement. So it makes Cu₂O unstable against CuO and Cu, though the real one is stable.", "r²SCAN puts Cu's and Ag's filled d levels too high, so such a compound's gap is typically 0.8 to 1.5 eV too narrow, and can close."], "caution": "Some of these results are doubtful; see the notes after them.", "values": {"net_doping_per_cm3": [1e+18, 1e+19, 1e+20, 1e+21], "seebeck_coefficient_microvolt_per_K": {"300 K": [583, 386, 200, 70], "600 K": [682, 484, 290, 116], "900 K": [729, 531, 334, 145]}, "seebeck_coefficient_with_scattering_by_density_of_states_microvolt_per_K": {"300 K": [518, 321, 138, 31], "600 K": [616, 418, 225, 76], "900 K": [676, 478, 282, 112]}, "seebeck_coefficient_by_axis_microvolt_per_K": {"a": {"300 K": [585, 388, 202, 75], "600 K": [688, 490, 296, 123], "900 K": [736, 538, 340, 151]}, "b": {"300 K": [587, 390, 202, 61], "600 K": [674, 476, 280, 97], "900 K": [717, 519, 322, 132]}, "c": {"300 K": [570, 372, 183, 35], "600 K": [646, 448, 252, 64], "900 K": [681, 483, 285, 86]}}, "conductivity_over_relaxation_time_1e18_per_ohm_m_s": {"300 K": [0.02, 0.2, 2.0, 15], "600 K": [0.017, 0.17, 1.6, 14], "900 K": [0.014, 0.14, 1.4, 12]}, "conductivity_over_relaxation_time_by_axis_1e18_per_ohm_m_s": {"a": {"300 K": [0.048, 0.47, 4.6, 37], "600 K": [0.04, 0.4, 3.9, 34], "900 K": [0.035, 0.35, 3.4, 31]}, "b": {"300 K": [0.005, 0.05, 0.49, 3.8], "600 K": [0.0041, 0.041, 0.4, 3.1], "900 K": [0.0033, 0.033, 0.32, 2.6]}, "c": {"300 K": [0.0088, 0.088, 0.82, 4.6], "600 K": [0.006, 0.059, 0.56, 3.5], "900 K": [0.0041, 0.041, 0.39, 2.7]}}, "undoped_seebeck_coefficient_microvolt_per_K": {"900 K": -456}, "undoped_seebeck_coefficient_with_scattering_by_density_of_states_microvolt_per_K": {"900 K": -926}, "undoped_seebeck_coefficient_by_axis_microvolt_per_K": {"a": {"900 K": 90}, "b": {"900 K": -856}, "c": {"900 K": -952}}, "undoped_conductivity_over_relaxation_time_1e18_per_ohm_m_s": {"900 K": 9.6e-05}, "undoped_conductivity_over_relaxation_time_by_axis_1e18_per_ohm_m_s": {"a": {"900 K": 0.00013}, "b": {"900 K": 5.1e-05}, "c": {"900 K": 0.0001}}, "undoped_carriers_of_each_sign_per_cm3": {"900 K": 1900000000000000.0}, "fermi_level_below_the_valence_band_top_eV": {"300 K": [-0.11, -0.05, 0.02, 0.14], "600 K": [-0.28, -0.16, -0.04, 0.12], "900 K": [-0.48, -0.3, -0.12, 0.1]}, "conductivity_mass_in_electron_masses": {"300 K": [1.4, 1.4, 1.4, 1.9], "600 K": [1.7, 1.7, 1.7, 2.1], "900 K": [2.0, 2.0, 2.0, 2.3]}, "seebeck_mass_in_electron_masses": {"300 K": [2.0, 2.0, 2.1, 2.4], "600 K": [2.2, 2.2, 2.2, 2.2], "900 K": [2.1, 2.1, 2.1, 1.9]}, "highest_power_factor_over_relaxation_time_1e10_W_per_m_K2_s": {"300 K": 8.8, "600 K": 20, "900 K": 26}, "doping_at_that_power_factor_per_cm3": {"300 K": 3e+20, "600 K": 5e+20, "900 K": 7e+20}, "seebeck_coefficient_at_that_power_factor_microvolt_per_K": {"300 K": 128, "600 K": 162, "900 K": 178}, "gap_of_these_bands_eV": 1.81}, "structure": {"cell": {"a": 5.829, "b": 7.667, "c": 8.002}, "sites": [["Ca", "4a", 0, 0, 0], ["Cu", "4c", 0.25, 0.25, 0.25], ["As", "4e", 0, 0.25, 0.6052], ["O", "8h", 0, 0.0644, 0.713], ["O", "8i", 0.2453, 0.25, 0.4807]], "relaxed_in": "r²SCAN", "starting_structure": "a calculated one from the Alexandria database"}, "ground_state": {"method": "r²SCAN", "program": "dft", "energy_above_hull_meV_per_atom": 87, "magnetic_order": "none"}, "notes_on_the_results": {"notes": ["The bands have a gap of 1.81 eV, against a gap of 1.81 eV without spin–orbit coupling.", "Within 0.3 eV of their top, the valence bands have maxima at Γ (one valley).", "The undoped values hang on the gap, and the coefficient above all on the assumption that electrons and holes have the same relaxation time. At 900 K they hold only for a perfect crystal, since a real one's defects can outnumber so few carriers. At 900 K the coefficient can be tens of μV/K off, since the sums count no state over 18 kT from the Fermi level. At 300 and 600 K the gap is too wide for the sums to give them."]}, "run_times": {"this_property": ["r²SCAN+SOC single point with band energies, 3 runs (14 atoms, 45 k-points): from 24 s (bands at 51 k-points) to 44 s (bands at 99 k-points) on 16 vCPUs (Intel Xeon), summing to 97 s.", "BoltzTraP2, band interpolation and Boltzmann transport (14 atoms, 8 bands, 167 irreducible k-points): 6 s on 4 vCPUs (AMD EPYC).", "BoltzTraP2, band interpolation and search for valleys (14 atoms, 8 bands, 167 irreducible k-points): 3 s on 4 vCPUs (AMD EPYC).", "Together these used 26 vCPU-minutes."]}}